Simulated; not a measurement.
{"formula": "Ca4RhAg", "space_group": "P4/mmm", "property": "orbital make-up of the electronic states", "method": {"name": "r²SCAN, with Löwdin's projections of the states", "program": "our DFT code", "known_error": "In our tests on 61 crystals, our DFT code and VASP agreed within 0.05 eV on a centre and 1 point on a share nine times in ten, but another choice of orbitals often changes a share by 10 to 60% of itself, and typically moves a centre by 0.1 eV, or by 0.3 for an early metal's d and 0.7 for a metal's p."}, "notes": ["Our DFT code projects the states on free atoms' orbitals, made orthogonal by Löwdin's method, and our own script averages over energy, so counts and shares are approximate.", "A shell's centre is the mean energy of the middle 80% of its filled states, over all its element's atoms, and its marks are the means around their 10% and 90% points. Its count includes its share of the bonds, so a formally empty shell has one too.", "Energies are from the Fermi level, and states are counted down to −12 eV. A shell may have gaps between its marks, so its centre is a mean and needn't be a level. Weight in a distant band can pull a mark far out, and the centre too.", "Densities of states are of both spins, and are converged to about 5%, except beside narrow peaks and in dips. Those at the Fermi level are averaged over about 0.1 eV, so beside a steep edge they take in its tail.", "The empty d shell of Ca is projected on for the shares, and not for the counts.", "The d shell of Ca is wide enough to take in part of the neighbours' states, so its weight at the Fermi level can be too high."], "caution": "Some of these results are doubtful; see the notes after them.", "structure": {"cell": {"a": 4.985, "c": 7.169}, "sites": [["Ca", "4i", 0, 0.5, 0.2325], ["Rh", "1a", 0, 0, 0], ["Ag", "1d", 0.5, 0.5, 0.5]], "relaxed_in": "r²SCAN", "starting_structure": "a calculated one from the Alexandria database"}, "values": {"filled_shells": {"Rh 4d": {"electrons_per_atom": 9.1, "centre_eV": -1.71, "lower_mark_eV": -1.9, "upper_mark_eV": -1.4}, "Ag 4d": {"electrons_per_atom": 9.9, "centre_eV": -5.3, "lower_mark_eV": -5.4, "upper_mark_eV": -5.2}}, "states_at_the_fermi_level_per_eV_per_atom": 0.37, "mean_states_per_eV_per_atom_in_ranges_from_the_fermi_level": {"−1.5 to 0 eV": 0.46, "−0.3 to 0 eV": 0.29, "0 to 0.3 eV": 0.43, "0 to 1.5 eV": 0.87}, "shares_at_the_fermi_level_percent": {"Ca 3d": 49, "Rh 4d": 6, "the rest": 45}, "states_at_the_fermi_level_per_eV_per_atom_of_its_element": {"Ca 3d": 0.27, "Rh 4d": 0.14, "Ag 4d": 0.01}}, "ground_state": {"method": "r²SCAN", "program": "our DFT code", "energy_above_hull_meV_per_atom": 88, "magnetic_order": "none"}, "notes_on_the_results": {"notes": ["Within 1.5 eV of the Fermi level the density of states, per eV and atom and averaged over about 0.1 eV, is highest (1.45) at +1.05 eV. Within 1.5 eV of the Fermi level it is lowest (0.16) at −1.30 eV.", "The rest of the states lies in shells that aren't named, such as most elements' outer s, or in no orbital, as between the atoms. At the Fermi level it is so large that the named shells are a poor description. Most metals' empty p shells aren't projected on, so their neighbours' counts and shares take in part of that weight.", "The remaining notes are on the crystal's structure and ground state.", "The crystal lies 88 meV per atom above another structure of this formula, one from Alexandria in space group C2/c."]}, "run_times": {"this_property": ["Our DFT code, r²SCAN single point with density of states, 2 runs (6 atoms, 245 k-points, 1,521-point k-mesh for the density of states): 45 to 46 s each on 4 vCPUs (Intel Xeon).", "Of these, the runs added for the analysis of the shells (methods run: r²SCAN) used 3.0 vCPU-minutes.", "Of these, the runs added for the analysis of the Fermi level (methods run: r²SCAN) used 3.1 vCPU-minutes.", "A calculation may also rest on runs that weren't added for it."]}}